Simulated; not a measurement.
{"formula": "As2S3", "space_group": "P2_1/c", "property": "the gap and the moments in a hybrid functional", "method": {"name": "a hybrid functional, starting from the crystal as relaxed in r²SCAN+rVV10", "program": "dft", "settings": {"hybrid": "PBE0"}, "run_in": "PBE0", "as_run": ["The DFT code calculated the crystal as relaxed in r²SCAN+rVV10, with no atom moved, in PBE0, which has 25% exact exchange at every range, with the rest of exchange and correlation from PBE."], "in_general": "Bands and any moments are made self-consistent in the hybrid from the ground state's magnetic order, with atoms held and without spin–orbit coupling. The less a crystal screens, the more exact exchange it needs. In our tests against 125 nonmagnetic solids' measured gaps, HSE06 was mostly nearer where PBE0 gave under 5 eV, which averaged 0.5 too wide. PBE0 was nearer above. Beyond 6.5 eV both fell short. The DFT code gives the levels and the moments, and our own scripts find the band edges among them."}, "notes": ["The DFT code calculated the crystal as relaxed in r²SCAN+rVV10, with no atom moved, in PBE0, which has 25% exact exchange at every range, with the rest of exchange and correlation from PBE."], "structure": {"cell": {"a": 4.28, "b": 9.634, "c": 12.196, "beta": 110.06}, "sites": [["As", "4e", 0.0988, 0.3074, 0.2342], ["As", "4e", 0.3759, 0.179, 0.0129], ["S", "4e", 0.0572, 0.706, 0.1224], ["S", "4e", 0.1669, 0.1027, 0.1516], ["S", "4e", 0.3868, 0.6222, 0.9006]], "relaxed_in": "r²SCAN+rVV10", "starting_structure": "a measured one from the Crystallography Open Database"}, "values": {"band_gap_by_PBE0_in_eV": 3.42}, "notes_on_the_results": {"notes": ["Band gap (PBE0): 3.42 eV, indirect, from the zone-boundary point k = (0.5, 0, 0) to a point near k = (0.07, 0.29, −0.31). The least direct gap is 3.64 eV, at Γ. r²SCAN+rVV10's own gap is 2.08 eV, and its least direct gap is 2.35 eV. Here k is in the reciprocal axes of the conventional cell."]}, "run_times": {"this_calculation": ["PBE0 single point with band energies (20 atoms, 24 k-points, bands at 5 k-points): 4.3 min on 16 vCPUs (Intel Xeon)."]}}